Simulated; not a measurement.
{"formula": "SmBr3", "space_group": "Cmcm", "property": "one free layer's structure and bands, and the energy to peel it off the crystal", "method": {"name": "r²SCAN+rVV10, with HSE06 for the gap that is marked so", "program": "our DFT code", "known_error": "In our tests its exfoliation energies lay within the wide scatter of measurements for three crystals and 35% under the one measurement for a fourth, the gaps of 11 monolayers were on average a fifth narrower than tunnelling spectra give on a substrate (which itself narrows them), and the ionisation energies of three dichalcogenides were within 0.15 eV of the usual values on a substrate, so that with the narrow gaps their affinities came out 0.4 to 0.6 eV too large, while wide-gap BN's ionisation energy was 1.5 eV too small. Those tests were all without HSE06."}, "notes": ["The band edges leave out the 4f levels of Sm, which may really lie in the gap and set the ionisation energy or the affinity.", "The layer's values leave out spin–orbit coupling.", "The shortest contact between the crystal's layers is Br–Br.", "The layer was relaxed with about 14 Å of vacuum between its images, keeping its symmetry, and wasn't tested for distortions or unstable vibrations. Its cell is converged to about 0.3% by its stress, with any steps made between relaxations in fixed cells.", "The space group and the ground state are the bulk crystal's, as are the sizes of the errors in the later notes, though their warnings about the method hold for the layer too.", "The remaining notes are on the crystal's structure and ground state.", "Only estimates put some other structures of this formula higher, so one may still be lower. They rest partly on a stored DFT result in VASP's r²SCAN+rVV10, shifted by a fit to the scale of our DFT code's r²SCAN+rVV10, and partly on a structure that a learned potential relaxed, and DFT didn't.", "Sm is calculated as trivalent, with its 4f electrons held in the core, so their moment and levels are left out. Its PAW file is pslibrary's, regenerated with an added f projector that was set by agreement with VASP.", "Sm's empty 4f level may really lie below the conduction band, and narrow the gap.", "The gap in r²SCAN+rVV10 is usually too narrow, unless a real 4f level lies inside it."], "caution": "Some of these results are doubtful; see the notes after them.", "values": {"exfoliation_energy_meV_per_Å2": 15.1, "exfoliation_energy_meV_per_atom": 69, "layer_band_gap_eV": 3.41, "layer_gap_is_direct": true, "layer_valence_top_at": "Γ", "layer_conduction_bottom_at": "Γ", "layer_band_gap_hse06_eV": 4.07, "layer_ionisation_energy_eV": 7.17, "layer_electron_affinity_eV": 3.76, "layer_magnetic_order_without_4f_moments": "none", "layer_thickness_between_outermost_nuclei_Å": 4.33, "layer_strain_when_freed_percent": {"least": -0.6, "greatest": 0.1}, "layer_spacing_in_the_crystal_Å": 6.36, "shortest_contact_between_layers_Å": 3.89}, "structure": {"free_layer": {"layer_group_in_its_standard_setting": "pmmn", "cell": {"a": 4.007, "b": 9.117, "gamma": 90.0}, "columns": ["element", "x", "y", "height_Å"], "atoms": [["Sm", 0.75, 0.25, -0.128], ["Sm", 0.25, 0.75, 0.128], ["Br", 0.25, 0.25, -2.166], ["Br", 0.75, 0.5668, -1.329], ["Br", 0.75, 0.9332, -1.329], ["Br", 0.25, 0.0668, 1.329], ["Br", 0.25, 0.4332, 1.329], ["Br", 0.75, 0.75, 2.166]], "relaxed_in": "r²SCAN+rVV10"}, "bulk_crystal": {"cell": {"a": 4.03, "b": 12.712, "c": 9.103}, "sites": [["Sm", "4c", 0, 0.2428, 0.25], ["Br", "4c", 0, 0.582, 0.25], ["Br", "8f", 0, 0.1458, 0.5657]], "relaxed_in": "r²SCAN+rVV10", "starting_structure": "a calculated one from the Materials Project"}}, "ground_state": {"method": "r²SCAN+rVV10", "program": "our DFT code", "energy_above_hull_meV_per_atom": 0, "magnetic_order_without_4f_moments": "none"}, "notes_on_the_results": {"notes": ["Where the edges lie is less sure than the gap, since other valleys may come close.", "In HSE06, by our DFT code, at the same positions and without spin–orbit coupling, the layer's gap is 4.07 eV, direct or nearly so. The crystal's gap in HSE06 is 3.68 eV."]}, "run_times": {"this_property": ["Our DFT code, r²SCAN+rVV10 single point, 12 runs (8 atoms): from 9 s to 13 s (both of those: 90 k-points) on 4 vCPUs (AMD EPYC), summing to 2.1 min.", "Our DFT code, r²SCAN+rVV10 relaxation in a fixed cell, 4 runs (8 atoms, 18 k-points, cell with vacuum, 4 steps): 13 to 17 s each on 4 vCPUs (AMD EPYC), summing to 59 s.", "Our DFT code, r²SCAN+rVV10 single point with band energies (8 atoms, 18 k-points, bands at 32 k-points, cell with vacuum): 10 s on 16 vCPUs (AMD EPYC).", "Our DFT code, r²SCAN+rVV10 single point with band energies (8 atoms, 18 k-points, bands at 8 k-points, cell with vacuum): 12 s on 4 vCPUs (AMD EPYC).", "Our DFT code, HSE06 single point with band energies (8 atoms, 10 k-points, bands at 3 k-points, cell with vacuum): 62 s on 32 vCPUs (AMD EPYC).", "Our DFT code, HSE06 single point (8 atoms, 24 k-points): 17 s on 16 vCPUs (AMD EPYC).", "Together these used 53 vCPU-minutes."]}}